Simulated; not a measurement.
{"subject": "Segregation of Cl to the coincidence interface of Ir(111) with O-terminated α-quartz SiO2(0001)", "series": ["Guests at the coincidence interface of Ir(111) with O-terminated α-quartz SiO2(0001), in which the guest changes", "Cl at the interfaces of Ir (fcc), in which the other material or the faces that meet changes"], "method": "Plane-wave PAW r²SCAN, at a cutoff of 570 eV, with no spin–orbit coupling, zero-point energy or entropy. The periodic cell has 146 sites and one guest for every 0.83 nm² of the interface, 9.8 Å from its images. Its size is fixed, and its second interface, whose atoms are held, is 12.7 Å away across the Ir. The learned potential PET-MAD proposed forms at the interface from 112 starts. r²SCAN relaxed 6 of those forms, mostly the likeliest to be lowest. The perfect crystal, in a cell of 108 sites, was searched likewise. The starts had the guest both on sites and in holes, and an atom that it replaces goes to the perfect crystal. A guest beside a vacancy wasn't tried, and a large one may lie lower there. Nor was it tried on the sites of the SiO2 or inside that, where it may lie lower. Relaxations ran to 0.015 eV/Å, looser than the program's default, on 6 k-points with a Gaussian smearing of 0.25 eV. Each energy is a single point on 31 k-points, at a smearing of 0.15 eV, with a search for lower electronic states, extrapolated to no smearing. In those the program solves a few k-points and interpolates to the rest, which isn't its default, and the search's trials take a coarser mesh. The other cells' meshes are about as dense. The other methods are such single points on r²SCAN's lowest structures, scaled to their own volume of Ir: PBEsol (510 eV, lengths × 0.9959) and RPBE (510 eV, lengths × 1.011). Neighbours are an element's atoms up to 1.25 times as far as its nearest. A segregation energy is a form's energy less that of the guest's lowest form in the perfect crystal, so a negative one means that the interface binds it. Whether the guest would dissolve or precipitate isn't tested.", "known_errors": "In our tests on 6 cases at interfaces, twice the area moved the lowest segregation energy by 0.04 eV on average (8% of the mean size, and at most 0.11 eV), and the change in the work of separation by 0.07 eV on average (8% of the mean size, and at most 0.18 eV). Harder searches on other potentials found a form over 0.05 eV lower, in the bulk or at the interface, in none of 20 random cases, and on the faces in 4 of 20. None of those tests had a compound wire or SiO2. ", "lab_check": "Too few measurements could be compared to pass or fail our segregation energies at interfaces. Against the only one, a loosely measured enthalpy at Al's interface with Al₂O₃, r²SCAN bound the guest too weakly, by 57% of the measured size.", "clean_interface": {"method": "r²SCAN", "surface_cells_of_wire_and_partner": [13, 4], "angle_between_their_shortest_lattice_vectors_deg": 13.9, "wire_strain_percent": 0, "partner_principal_strains_percent": [-0.4, -0.4], "wire_thickness_A": 12.7, "partner_thickness_A": 11.1, "wire_atoms_in_a_full_layer": 13, "wire_atoms_added_at_the_interface": 0, "wires_outer_layers": [{"atoms": 13, "spacing_from_the_partners_first_layer_A": 1.86}], "pairs_across_the_interface": {"Ir-O": {"shortest_A": 1.94, "within_2.48_A": {"pairs_per_nm2": 14.4, "mean_A": 2.1}}, "Ir-Si": {"shortest_A": 3.01, "within_3.02_A": {"pairs_per_nm2": 1.2, "mean_A": 3.01}}}, "work_of_parting_one_layer_within_the_wire_J_m2": 5.17, "bonds_that_the_partners_bare_face_formed_A": {"O-O": [1.6, 1.61, 1.61, 1.61]}, "partner": "Every layer of it has distorted, by 0.25 to 0.74 Å.", "found_by": "learned potentials' searches over translations and the number of the wire's atoms, with the lowest forms relaxed in r²SCAN. The orientation and termination were chosen, and the interface was kept sharp."}, "in_the_perfect_crystal": [{"form": "in place of Ir", "r²SCAN": {"site_without_the_guest": {"neighbours": "12 Ir at a mean 2.72 Å", "Voronoi_volume_A3": 14.2}, "guest_off_that_site_A": 0.6, "guest_to_neighbours_A": {"Ir": [2.34, 2.34, 2.34, 2.84, 2.84, 2.84, 2.84, 2.84, 2.84]}, "guest_Voronoi_volume_A3": 14.7, "largest_move_of_the_host_A": 0.09, "guest_Bader_charge_e": -0.31}}], "at_the_interface": [{"form": "in place of Ir, on the plane (the roomiest site)", "such_places_per_nm2": 1.2, "r²SCAN": {"site_without_the_guest": {"neighbours": "9 Ir at a mean 2.69 Å, 5 O at a mean 3.34 Å and 2 Si at a mean 3.95 Å", "Voronoi_volume_A3": 16.3}, "guest_off_that_site_A": 1.16, "guest_to_neighbours_A": {"Ir": [2.33, 2.52, 2.73], "O": [2.74, 2.83, 2.89, 3.09, 3.1, 3.19, 3.32]}, "guest_Voronoi_volume_A3": 17.6, "largest_move_of_the_host_A": 0.23, "guest_Bader_charge_e": -0.34, "segregation_energy_eV": -4.38}}, {"form": "in place of Ir, on the plane", "such_places_per_nm2": 1.2, "r²SCAN": {"site_without_the_guest": {"neighbours": "9 Ir at a mean 2.69 Å, 5 O at a mean 3.34 Å and 1 Si at a mean 3.52 Å", "Voronoi_volume_A3": 16.2}, "guest_off_that_site_A": 1.3, "guest_to_neighbours_A": {"Ir": [2.34, 2.37, 2.93], "O": [2.78, 2.87, 2.96, 2.96, 2.97, 3.18, 3.43], "Si": [3.11, 3.4, 3.53]}, "guest_Voronoi_volume_A3": 17.7, "largest_move_of_the_host_A": 0.54, "guest_Bader_charge_e": -0.32, "segregation_energy_eV": -4.3}}, {"form": "in place of Ir, on the plane", "such_places_per_nm2": 1.2, "r²SCAN": {"site_without_the_guest": {"neighbours": "2 O at a mean 2.61 Å and 9 Ir at a mean 2.70 Å", "Voronoi_volume_A3": 14.7}, "guest_off_that_site_A": 1.15, "guest_to_neighbours_A": {"Ir": [2.34, 2.34], "O": [2.77, 2.8, 2.87, 3.01, 3.01, 3.25], "Si": [3.09, 3.24, 3.82]}, "guest_Voronoi_volume_A3": 17.5, "largest_move_of_the_host_A": 0.74, "guest_Bader_charge_e": -0.32, "segregation_energy_eV": -4.1}}, {"form": "in place of Ir, on the plane", "such_places_per_nm2": 1.2, "r²SCAN": {"site_without_the_guest": {"neighbours": "2 O at a mean 2.54 Å and 9 Ir at a mean 2.70 Å", "Voronoi_volume_A3": 14.3}, "guest_off_that_site_A": 1.14, "guest_to_neighbours_A": {"Ir": [2.35, 2.36], "O": [2.74, 2.75, 2.8, 2.9, 3.02, 3.41], "Si": [3.16, 3.17, 3.95]}, "guest_Voronoi_volume_A3": 17.1, "largest_move_of_the_host_A": 0.77, "guest_Bader_charge_e": -0.29, "segregation_energy_eV": -4.03}}, {"form": "interstitial, 1.2 Å from the plane, towards the SiO2", "such_places_per_nm2": 1.2, "r²SCAN": {"nearest_site_of_the_clean_cell_A": 1.75, "guest_to_neighbours_A": {"Ir": [2.25], "O": [2.73, 2.76, 2.77, 2.81, 2.97, 2.99, 3.0, 3.28], "Si": [2.96, 3.07, 3.12, 3.27]}, "guest_Voronoi_volume_A3": 17.8, "largest_move_of_the_host_A": 1.0, "guest_Bader_charge_e": -0.36, "segregation_energy_eV": -4.01}}, {"form": "in place of Ir, on the plane", "such_places_per_nm2": 1.2, "r²SCAN": {"site_without_the_guest": {"neighbours": "1 O at a mean 2.18 Å and 9 Ir at a mean 2.70 Å", "Voronoi_volume_A3": 14.3}, "guest_off_that_site_A": 1.13, "guest_to_neighbours_A": {"Ir": [2.31, 2.38, 2.85], "O": [2.69, 2.7, 2.97, 3.01, 3.03, 3.23], "Si": [3.07, 3.31]}, "guest_Voronoi_volume_A3": 17.0, "largest_move_of_the_host_A": 0.97, "guest_Bader_charge_e": -0.29, "segregation_energy_eV": -3.98}}], "lowest_form": {"segregation_energy_eV": {"r²SCAN": -4.38, "PBEsol": -4.0, "RPBE": -4.0}, "agreement": "The methods agree on the sign. In r²SCAN, PBEsol and RPBE the interface binds the guest. They span 0.38 eV, or 9% of the largest."}, "cohesion": {"method": "The cell is parted between its two materials by 13 Å of vacuum, with a dipole correction, and relaxed. The change in the work of separation is the guest's energy on the faces less that in its lowest form at the interface (Rice and Wang's measure), so a positive one strengthens it and a negative one embrittles it. This is ideal brittle parting, with no plasticity, and it matters only as far as the guest gathers there. r²SCAN relaxed 6 of the potential's forms on the faces. Some places that would also draw an added Ir atom out of the perfect crystal aren't counted for an added guest. The two materials stay joined at the cell's second interface.", "lab_check": "This sort missed its lab check, of the sign of a guest's effect on adhesion. With the guest in the lowest form that counted on either face, r²SCAN (in some cases r²SCAN+rVV10) had the right sign in 12 of 13 cases where it lowers a measured adhesion, and in 6 of 11 where it raises one (3 of 11 before we found values on oxides' faces unsound, and stopped counting them). With the guest kept on the wire's face those were 9 of 13 and 9 of 11. Most of the measurements are loose, and a bare face can be far more reactive than a real one.", "doubts": ["The bare oxygen-rich face is far more reactive than a real one, and the lowest way of pairing its oxygens wasn't searched for.", "Some of these results are doubtful; see the notes after them."], "with_the_guest_on_the_face_of_the_wire": {"form": "added, 1.9 Å beyond the outermost plane of the face of Ir", "r²SCAN": {"guest_to_neighbours_A": {"Ir": [2.48, 2.49, 2.5]}, "largest_move_of_the_host_A": 0.06, "guest_Bader_charge_e": -0.37, "change_in_work_function_eV": -0.22, "segregation_energy_eV": -6.34}, "change_in_work_of_separation_eV_per_guest": {"r²SCAN": -1.96, "PBEsol": -2.06, "RPBE": -1.97}, "at_this_coverage": {"r²SCAN": {"J_m2": -0.38, "percent_of_the_clean_work": -10.8}}, "agreement": "The methods agree on the sign. In r²SCAN, PBEsol and RPBE it lowers the work of this parting, which may not be the easiest. They span 0.10 eV, or 5% of the largest."}, "with_the_guest_on_the_face_of_the_other_material": "No value is given. That parting may be the easier one.", "notes_on_the_results": {"doubts": ["So its faces are metastable, and the value of a guest that disturbs them is unsure by up to about 3.6 eV."]}}, "structure": {"about": "The lowest form at the interface, relaxed in r²SCAN, in Å, from the guest outwards. The interface is normal to z.", "cell": [[9.515, 2.354, 0.0], [-6.797, 7.063, 0.0], [0.9, 0.048, 23.887]], "atoms": "Cl 0.00 0.00 0.00; Ir 2.12 0.07 -0.98; Ir 0.64 -2.29 -0.83; Ir 0.65 2.58 -0.61; O 0.76 -2.38 1.13; O -0.86 2.55 0.87; O -1.28 0.06 2.59; O 1.30 0.50 2.76; O -2.02 -2.10 1.07; O 3.07 -0.05 0.84; Ir -2.11 -2.24 -0.87; Si -2.48 -0.82 1.96; Ir 0.64 0.87 -3.08; Si 2.50 1.08 1.87; O 2.11 2.39 0.92; Ir -2.04 2.49 -0.95; Ir -0.73 -1.46 -3.02; O -3.37 0.15 1.02; Ir -3.45 0.12 -0.91; Si -0.05 0.20 3.61; Ir -2.06 0.88 -3.04; Ir 1.97 -1.49 -3.06; Ir 3.43 -2.26 -0.94; Ir 3.30 2.52 -0.92; Si 1.06 -3.74 1.95; Si -1.30 3.82 1.85; Ir -0.69 3.21 -3.07; O 0.04 -1.15 4.48; Ir 3.36 0.90 -3.12; Ir 4.69 0.17 -0.95; Ir -3.42 -1.44 -3.02; O -3.29 -1.38 3.24; O -0.26 1.45 4.61; Ir 1.98 3.25 -3.09; O 3.70 1.54 2.83; O -2.39 3.22 2.84; Ir 0.65 -3.81 -3.07; O 1.85 -3.37 3.32; Ir -2.08 -3.80 -3.06; Ir 0.63 -0.67 -5.27; O 4.88 -2.13 0.82; Ir -4.77 2.47 -0.90; O -4.79 2.38 1.05; Ir -0.72 1.67 -5.29; Ir -3.44 3.22 -3.05; Ir -2.08 -0.67 -5.27; Ir -4.81 0.89 -3.03; O 1.49 3.43 4.40; O -1.39 -3.39 4.48; Ir 4.72 -1.45 -3.15; Ir 2.01 1.68 -5.28; Si -0.61 -2.30 5.41; Si 0.65 2.51 5.43; O -3.73 1.67 4.49; O 4.43 -0.64 4.21; Ir -0.71 -3.03 -5.30; Si 4.75 0.90 3.86; Si -3.56 3.18 3.95; Ir 3.36 -0.68 -5.30; Ir 1.99 -3.03 -5.29; Ir 6.06 -2.16 -0.94; Ir -3.44 1.68 -5.29; Ir 0.64 4.02 -5.28; O 2.75 -0.62 6.21; O 1.71 1.77 6.38; O -1.71 -1.69 6.44; O 0.63 -2.94 6.23; O 3.60 -2.91 5.17; Si 3.99 -1.41 5.57; O -4.86 -0.60 5.22; Ir -4.78 -0.67 -5.29; O -0.36 3.37 6.34; Si -4.32 0.82 5.74; O -3.12 0.54 6.77; Ir -0.72 0.11 -7.50; Si 2.43 0.61 7.20; O 6.68 -2.54 2.69; Ir 4.72 -3.03 -5.29; Ir 2.00 0.11 -7.53; Ir 0.65 -2.24 -7.52; Si -2.32 -0.64 7.51; O -7.09 2.54 2.37; Ir 0.64 2.46 -7.54; Ir -7.55 2.49 -0.95; Ir -2.07 -2.24 -7.49; Ir 6.09 -0.68 -5.28; Ir -2.08 2.46 -7.51; Ir -3.43 0.11 -7.53; Ir -6.16 1.68 -5.29; O -1.12 0.09 8.28; Si 1.25 -4.04 7.23; O 1.46 0.04 8.35; Ir 3.36 -2.26 -7.50; O 5.18 -1.44 6.66; O -5.53 1.61 6.44; O 3.74 1.19 7.93; Ir 4.72 0.10 -7.52; Si 8.08 -2.31 3.49; Si 0.15 0.32 9.21; Ir -4.78 2.46 -7.50; O -4.02 3.24 7.72; O -3.29 -1.36 8.60; O 0.35 -4.04 8.56; O -1.66 3.80 8.62; Ir -6.16 0.10 -7.49; Ir -0.71 -1.46 -9.67; Ir 0.65 0.91 -9.78; Si 6.00 -2.60 7.44; Ir 6.08 -2.24 -7.51; Ir -2.09 0.91 -9.78; Ir 2.02 -1.44 -9.78; Si -3.11 3.24 9.07; O 0.15 1.73 10.00; Si -1.09 -4.23 9.23; Ir -0.73 3.24 -9.72; Ir 3.37 0.89 -9.70; Si 4.72 0.90 9.17; Ir 2.01 3.25 -9.69; O 0.18 -0.84 10.39; Ir -3.44 -1.44 -9.76; O -2.91 1.84 9.90; Ir 0.65 -3.80 -9.77; Ir -2.08 -3.83 -9.68; O -1.33 -2.97 10.26; O 2.87 -2.81 10.05; Ir -3.45 3.26 -9.74; Ir -4.77 0.91 -9.71; O 4.44 -0.50 9.93; Ir -7.52 2.47 -7.51; O 1.68 3.83 10.10; Ir 4.72 -1.44 -9.76; O 7.31 -1.91 8.08; O -5.08 -0.28 10.32; Ir 0.60 -0.69 -11.88; Ir -0.74 1.70 -11.92; Ir -2.06 -0.68 -11.87; Ir 2.06 1.65 -11.89; Ir -0.76 -3.10 -11.86; Ir -2.57 1.76 11.88; Ir 1.99 -3.00 -11.91; Ir 0.65 3.97 -11.85; Ir 4.31 -0.63 11.93; Ir -3.40 -3.06 -11.92; Ir -4.78 -0.67 -11.88; Ir 4.74 -3.03 -11.86; Ir -6.15 1.70 -11.84"}, "run_times": ["relaxations with the learned potential PET-MAD, which propose the guest's sites, 3 runs (108 to 146 atoms): 163 to 1,206 s each on 16 vCPUs (AMD EPYC).", "r²SCAN relaxation, 3 runs (108 to 109 atoms): 135 to 346 s each on 8 vCPUs (AMD EPYC).", "r²SCAN single point, with a search for lower electronic states, in the DFT code (108 atoms): 302 s on 16 vCPUs (AMD EPYC).", "r²SCAN single point, with a search for lower electronic states, in the DFT code (108 atoms): 48 s on one H100.", "PBEsol stresses of the perfect crystal, for its lattice, in the DFT code (1 atoms): 5 s on 16 vCPUs (AMD EPYC).", "PBEsol single point, with a search for lower electronic states, in the DFT code (108 atoms): 203 s on 16 vCPUs (AMD EPYC).", "PBEsol single point, with a search for lower electronic states, in the DFT code, 7 runs (108 to 147 atoms): 22 to 44 s each on one H200.", "RPBE stresses of the perfect crystal, for its lattice, in the DFT code (1 atoms): 5 s on 16 vCPUs (AMD EPYC).", "RPBE single point, with a search for lower electronic states, in the DFT code (108 atoms): 144 s on 16 vCPUs (Intel Xeon).", "RPBE single point, with a search for lower electronic states, in the DFT code, 3 runs (108 to 146 atoms): 26 to 38 s each on one H100.", "r²SCAN relaxation (146 atoms): 18 s on one H100.", "r²SCAN relaxation, 15 runs (146 to 147 atoms): 369 to 1,030 s each on 16 vCPUs (AMD EPYC, Intel Xeon).", "r²SCAN single point, with a search for lower electronic states, in the DFT code, 11 runs (146 to 147 atoms): 52 to 143 s each on one H200.", "r²SCAN relaxation, 7 runs (146 to 147 atoms): 17 to 62 s each on one H200.", "RPBE single point, with a search for lower electronic states, in the DFT code, 4 runs (146 to 147 atoms): 24 to 45 s each on one H200."]}